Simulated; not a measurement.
{"formula": "CuFeS2", "space_group": "I-42d", "property": "sound speeds, the Debye temperature, and rough estimates of the thermal conductivity", "method": {"name": "Christoffel's equation for sound, starting from the crystal as relaxed in PBE+U (U = 3.5 eV on Fe)", "program": "dft", "run_in": "PBE+U", "by_quantity": ["Debye temperature, longitudinal speed of sound, transverse speed of sound: PBE+U, from the elastic constants"], "in_general": "The elastic constants, from strained cells in the ground state's own method, give the speeds and the Debye temperature. Cahill's model gives the conductivity of a glass, and Slack's formula a rough one for the crystal, with no scattering calculated and the anharmonicity guessed from Poisson's ratio. In our test on 51 measured crystals, with r²SCAN's elastic constants, Slack's was typically off by a factor of 2.6, either way. The ground state's own program gives the stresses. Our own scripts fit the elastic constants to them, and apply the published formulas."}, "structure": {"cell": {"a": 5.255, "c": 11.077}, "sites": [["Cu", "4a", 0, 0, 0], ["Fe", "4b", 0, 0, 0.5], ["S", "8d", 0.2396, 0.25, 0.125]], "relaxed_in": "PBE+U (U = 3.5 eV on Fe)", "starting_structure": "a measured one from the Crystallography Open Database"}, "values": {"longitudinal_sound_speed_of_a_polycrystal_in_km/s": 4.83, "shear_sound_speed_of_a_polycrystal_in_km/s": 2.16, "Debye_mean_of_the_sound_speeds_in_km/s": 2.4, "highest_sound_speed_in_any_direction_in_km/s": 5.18, "lowest_sound_speed_in_any_direction_in_km/s": 1.55, "acoustic_impedance_of_a_polycrystal_in_MRayl": 19.2, "Debye_temperature_from_the_elastic_constants_in_K": 268, "least_lattice_thermal_conductivity_at_300_K_by_Cahill's_model_in_W/(m_K)": 0.66, "lattice_thermal_conductivity_at_300_K_by_Slack's_formula_in_W/(m_K)": null}, "notes_on_the_results": {"notes": ["Sound, from the elastic constants by the DFT code's PBE+U: in a polycrystal 4.83 km/s lengthwise and 2.16 in shear, from a bulk modulus of 68.0 GPa, a shear modulus of 18.6 GPa and a density of 3.98 g/cm³. Its acoustic impedance is 19.2 MRayl.", "The three waves' speeds in km/s are 4.43, 2.73 and 2.37 along a; 4.81, 2.73 and 2.73 along c. Over all directions they range from 1.55 to 5.18.", "Debye temperature: 268 K, from a mean speed of 2.40 km/s, which is over the single crystal's directions and weights the slowest waves most.", "Cahill's model gives 0.66 W/(m K) at 300 K for the conductivity that its lattice would have as a glass, which is roughly the least that it could have.", "In PBE+U it is a metal, whose electrons carry and scatter heat, so Slack's estimate is left out."]}, "run_times": {"this_calculation": ["PBE+U relaxation in a fixed cell for the elastic constants, 5 runs (8 atoms, 13×13×13 k-mesh, spin-polarised): from 62 s (1 step) to 9.7 min (5 steps) on 16 vCPUs, summing to 31 min."]}}